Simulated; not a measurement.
{"formula": "Zr4In", "space_group": "Imma", "property": "Bader charges", "method": {"name": "r²SCAN, with Bader's analysis of the density", "program": "our DFT code", "known_error": "In our tests on over 100 crystals, our DFT code's and VASP's mean charges of an element differed by 0.01 e in the median, and by about 0.3 e at most, in perchlorates, where our DFT code's match a calculation with all the electrons."}, "notes": ["Sites are numbered by element in the order of the structure's list, and are given only where an element's atoms differ by 0.05 e or more.", "A Bader charge is not an oxidation state: in a salt it's usually smaller, and in an alloy it also counts how the atoms share the space.", "Our own script averages the atoms' charges, and gives any maximum of the density on a bond between two like atoms of a non-metal or metalloid to those atoms.", "Electrons between the atoms, as in an electride, count as an atom's unless the density has a maximum there."], "values": {"mean_charges_e": {"Zr": 0.31, "In": -1.22}, "charges_of_unlike_sites_e": {"Zr1": 0.35, "Zr2": 0.62, "Zr3": 0.13}, "mean_basin_volumes_Å3": {"Zr": 21.2, "In": 27.6}}, "structure": {"cell": {"a": 4.892, "b": 6.202, "c": 14.805}, "sites": [["Zr", "4a", 0, 0, 0], ["Zr", "4e", 0, 0.25, 0.3982], ["Zr", "8h", 0, 0.003, 0.1994], ["In", "4e", 0, 0.25, 0.6088]], "relaxed_in": "r²SCAN", "starting_structure": "a calculated one from the Alexandria database"}, "ground_state": {"method": "r²SCAN", "program": "our DFT code", "energy_above_hull_meV_per_atom": 112, "magnetic_order": "none"}, "run_times": {"this_property": ["Our DFT code, r²SCAN single point with Bader charges (10 atoms, 384 k-points): 68 s on 4 vCPUs (Intel Xeon)."]}}